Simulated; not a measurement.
{"formula": "Ga2Se2S", "space_group": "I4_1md", "property": "relaxed structure and formation energy", "method": {"name": "r²SCAN+rVV10", "program": "dft"}, "notes": ["A learned potential took the relaxation's first steps, and DFT finished it. No distortion of lower symmetry was looked for, except any that an order of spins or orbitals brings, so the crystal may be unstable against one.", "The hull is built from a list of measured and predicted phases of these elements, in the same method. Most of those were relaxed by a learned potential and then loosely by DFT, which in a few left the potential's cell as it was.", "The formation energy is relative to α-Ga, trigonal Se and orthorhombic S₈.", "The gap in r²SCAN+rVV10 is typically 20 to 30% too narrow, by our tests."], "values": {"formation_energy_eV_per_atom": -0.68, "energy_above_hull_meV_per_atom": 54, "cohesive_energy_eV_per_atom": 3.59, "band_gap_eV": 2.34, "gap_is_direct": true, "least_direct_gap_eV": 2.34, "density_g_per_cm3": 4.06, "volume_Å3_per_atom": 26.97, "magnetic_order": "none", "dimensions_of_bonding": 3, "is_polar": true, "nearest_neighbours_Å": {"Ga–S": 2.23, "Ga–Se": 2.41}, "neighbours": {"Ga": "1 S at 2.23 Å and 3 Se (1 at 2.41 and 2 at 2.46 Å) [GaSSe₃ tetrahedron, angles 93 to 124°]", "Se": "3 Ga (1 at 2.41 and 2 at 2.46 Å)", "S": "2 Ga at 2.23 Å (110° apart)"}, "shortest_distances_of_other_pairs_Å": {"Ga–Ga": 3.31}, "lowest_mixture_of_other_formulas": [{"formula": "Ga2Se3", "space_group": "Cc", "share_of_atoms": 0.667, "formation_energy_eV_per_atom": -0.694, "structure_is_from": "the Materials Project"}, {"formula": "Ga2S3", "space_group": "Cc", "share_of_atoms": 0.333, "formation_energy_eV_per_atom": -0.816, "structure_is_from": "the Materials Project"}], "energy_above_that_mixture_meV_per_atom": 54}, "structure": {"cell": {"a": 6.964, "c": 11.12}, "sites": [["Ga", "8b", 0, 0.2374, 0], ["Se", "8b", 0, 0.2436, 0.2167], ["S", "4a", 0, 0, 0.6353]], "relaxed_in": "r²SCAN+rVV10", "before_relaxation": {"source": "a calculated one from the Alexandria database", "space_group": "I4_1md", "cell": {"a": 7.073, "c": 11.472}, "sites": [["Ga", "8b", 0, 0.2378, 0], ["Se", "8b", 0, 0.2443, 0.2137], ["S", "4a", 0, 0, 0.6392]]}}, "notes_on_the_results": {"notes": ["Through its 3 Se and 1 S, Ga shares an edge with 1 Ga, and corners with 5 Ga (Ga–S/Se–Ga 99 to 110°).", "Another structure of this formula, one from OQMD in space group Cc, lies 50 meV per atom below the crystal. That structure has a formation energy of −0.730 eV per atom and 23.8 Å³ per atom, and is listed with 10 atoms in its primitive cell. On its own mesh of k-points, that structure's gap is 2.0 eV in r²SCAN+rVV10.", "The relaxed crystal is itself among the listed phases, one built by analogy with a form of Ga₂TeSe₂.", "No moments survive from a start with parallel spins.", "The band gap is direct, at Γ."], "on_the_method": {"known_error": "On compounds with a large volume per atom in our tests, it missed measured formation enthalpies by 0.06 eV per atom and volumes by 1.7% on average. Its competing phases and elements may have used any of our builds. Put on one zero, their energies agreed within 0.13 meV per atom in nine of ten, but about one magnetic run in fifty ended in another state."}}, "run_times": {"relaxation_and_ground_state": ["The learned potential PET-MAD, first guess at the structure, which DFT may not use (10 atoms): 15 s on 4 vCPUs (AMD EPYC).", "r²SCAN+rVV10 single point, 2 runs (10 atoms): 9 s (144 k-points) and 19 s (32 k-points, spin-polarised) on 4 vCPUs.", "r²SCAN+rVV10 relaxation (10 atoms, 32 k-points, 7 steps): 20 s on 4 vCPUs (Intel Xeon).", "r²SCAN+rVV10 single point with band energies, 4 runs (10 atoms, 32 k-points): from 9 s (bands at 11 k-points) to 26 s (bands at 42 k-points) on 4 vCPUs, summing to 61 s.", "Together these used 8.3 vCPU-minutes."]}}